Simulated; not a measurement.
{"formula": "BaVMo2O8", "space_group": "P-3m1", "property": "effective masses", "method": {"name": "r²SCAN+U without spin–orbit coupling or phonons, as the bare bands' conductivity masses, averaged over each edge's carriers at 300 K", "program": "The DFT code and BoltzTraP2 26.3.1", "known_error": "We have no test on magnets, whose masses depend strongly on the functional and the U."}, "notes": ["A carrier's mass is the harmonic mean over directions.", "The distance to the next band is the least at one k-point, among the states within 0.1 eV of the edge.", "A density-of-states mass is that of one band with both spins which would hold as many carriers.", "The moments are held in their order, which a real crystal may have lost at 300 K. Another order, even of nearly the same energy, can halve or double a heavy mass.", "These masses can depend strongly on the U, and with the same U two codes differed by a quarter in one of our tests. Real carriers in such a crystal may hop as small polarons, which are left out.", "The remaining notes are on the crystal's structure and ground state.", "In our tests on oxides, the gap in r²SCAN with a U missed measured ones by 0.5 eV on average, and was about as often too wide as too narrow.", "r²SCAN+U can choose the wrong magnetic order, or give one to a crystal that really has none."], "caution": "Some of these results are doubtful; see the notes after them.", "values": {"electron_mass_mₑ": 2.4, "electron_masses_by_direction_mₑ": {"in the ab plane": 2.4, "along c": 2.4}, "electron_density_of_states_mass_mₑ": 2.8, "effective_density_of_conduction_states_at_300_K_per_cm3": 1.2e+20, "conduction_bottom_at": "L", "distance_to_the_next_conduction_band_of_its_spin_eV": 0.0, "distance_to_the_conduction_bottom_of_the_other_spin_eV": 0.1, "hole_mass_mₑ": 2.6, "hole_masses_by_direction_mₑ": {"in the ab plane": 1.9, "along c": 9.2}, "hole_density_of_states_mass_mₑ": 3.6, "effective_density_of_valence_states_at_300_K_per_cm3": 1.7e+20, "valence_top_at": "L", "distance_to_the_next_valence_band_of_its_spin_eV": 0.13, "distance_to_the_valence_top_of_the_other_spin_eV": "over 3"}, "structure": {"cell": {"a": 5.741, "c": 7.104}, "sites": [["Ba", "1a", 0, 0, 0], ["V", "1b", 0, 0, 0.5], ["Mo", "2d", "1/3", "2/3", 0.2471], ["O", "2d", "1/3", "2/3", 0], ["O", "6i", 0.1626, 0.8374, 0.3218]], "relaxed_in": "r²SCAN+U (U = 1 eV on V and 2.7 eV on Mo)", "starting_structure": "a calculated one from the Alexandria database"}, "ground_state": {"method": "r²SCAN+U", "program": "dft", "energy_above_hull_meV_per_atom": 93, "magnetic_order": "ferromagnetic", "kind_of_order_is_decided_in_this_method": false}, "notes_on_the_results": {"notes": ["Holes, whose edge lies at L: 1.88 mₑ in the ab plane and 9.25 along c, with a harmonic mean of 2.56. Their density-of-states mass, that of one band with both spins which would hold as many carriers as all their valleys do, is 3.61 mₑ. At the edge's own wavevector, the next band of its spin lies 0.36 eV lower. Among the states within 0.1 eV of the edge, that vertical distance falls to about 0.13 eV. The other spin's edge lies about 3.44 eV lower.", "HSE06 puts the conduction bottom at Γ, so the electrons' masses may differ from these.", "The remaining notes are on the crystal's structure and ground state.", "The magnetic order is undecided, since the lowest states are too close to rank with confidence.", "The gap depends on the order: in r²SCAN+U and on the same k-points, another state, with opposed spins and no net moment, has a gap that is 0.12 eV wider."]}, "run_times": {"this_property": ["r²SCAN+U single point with band energies, 5 runs (12 atoms, 288 k-points, spin-polarised): from 12 s (bands at 38 k-points) to 52 s (bands at 320 k-points) on 16 vCPUs (AMD EPYC), summing to 2.5 min.", "BoltzTraP2, band interpolation and Boltzmann transport (12 atoms, 10 bands, 496 irreducible k-points): 7 s on 4 vCPUs (Intel Xeon).", "Together these used 40 vCPU-minutes."]}}